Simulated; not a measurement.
{"formula": "BiFeSbO6", "space_group": "P312", "property": "Mössbauer parameters", "of": {"nucleus": "121Sb"}, "method": {"name": "r²SCAN", "program": "dft", "known_error": "In our tests its isomer shifts missed 16 measured ones by 0.5 mm/s on average, and its quadrupole couplings missed 83 measured ones of various elements, three of them Sb's, by 10% in the median."}, "notes": ["The parameters are for atoms at rest. Velocities are for the γ ray of 37.13 keV. They are calculated without the U, on the structure and in the magnetic order that r²SCAN+U gave. The coupling is eQVzz, for the ground level's tabulated quadrupole moment Q of −543 mb (Stone, IAEA, INDC(NDS)-0833, 2021).", "The hyperfine field rests on the calculated magnetic order, leaves out its orbital and dipolar parts, and isn't given as a value. At Sb in Pd₂MnSb it was 15% too large (Phys. Rev. C 13, OSTI 7362589).", "The isomer shift is against InSb, from the density at the nucleus by a straight line that is fitted to the measured shifts of 16 sites. In our tests that line put InSb itself at +0.47 mm/s, and not at zero. How well it ranks similar crystals hasn't been tested.", "Spin–orbit coupling is left out, which can move the gradients at and beside Bi and Sb. In our tests it moved some heavy elements' by next to nothing, and Bi's in Bi₂Se₃ by over half.", "The gradients are those of the magnetic state, whose order, uneven filling of the orbitals or slight distortion can give a site a gradient or an asymmetry that the structure's symmetry forbids.", "The remaining notes are on the crystal's structure and ground state.", "r²SCAN+U can choose the wrong magnetic order, or give one to a crystal that really has none."], "caution": "The crystal's structure or ground state is in some doubt; see the notes after the results.", "structure": {"cell": {"a": 5.22, "c": 4.781}, "sites": [["Bi", "1a", 0, 0, 0], ["Fe", "1d", "1/3", "2/3", 0.5], ["Sb", "1f", "2/3", "1/3", 0.5], ["O", "6l", 0.3602, 0.0009, 0.2751]], "relaxed_in": "r²SCAN+U (U = 2.5 eV on Fe)", "starting_structure": "a calculated one, made by putting other elements into a structure from the Materials Project or the Crystallography Open Database and relaxing it with the learned potential PET-OMat"}, "values": {"sites": {"Sb": {"isomer_shift_mm_per_s": 7.8, "quadrupole_coupling_mm_per_s": -1.52, "Vzz_1e21_V_per_m2": 3.46, "asymmetry": 0, "Vzz_axis": "along c", "contact_hyperfine_field_T": null}}}, "ground_state": {"method": "r²SCAN+U", "program": "dft", "energy_above_hull_meV_per_atom": 62, "magnetic_order": "ferromagnetic"}, "notes_on_the_results": {"notes": ["At Sb the calculation gives a contact hyperfine field of +11.8 T, counted as positive along the crystal's net spin moment.", "By Löwdin's projections, Sb's valence shell holds 1.00 s and 1.79 p electrons, of which the p orbital along the axis of Vzz holds 0.59 electrons, and the two across it 0.60 each on average. These counts move charge from anions to cations, so they compare only between sites with like neighbours, and to about 0.03 electron. In our tests an imbalance of under 0.2 electron followed the gradient poorly. In a few test crystals an s electron was worth about −19 mm/s of shift, and a p electron +1.", "The remaining notes are on the crystal's structure and ground state.", "The electrons with a U may settle in several states, and this is the lowest that a search found in this cell.", "The crystal comes out as a metal with its U, which suits insulators: a U favours moments, and an order of charges or orbitals that would open a gap can be missed."]}, "run_times": {"this_property": ["r²SCAN single point (9 atoms, 96 k-points, spin-polarised): 22 s on 4 vCPUs (AMD EPYC).", "r²SCAN single point, 2 runs (9 atoms, 1,100 k-points, spin-polarised): 36 to 38 s each on 16 vCPUs (AMD EPYC).", "r²SCAN single point with electric field gradients, 2 runs (9 atoms, spin-polarised): 47 s (1,872 k-points) and 70 s (4,116 k-points) on 16 vCPUs (AMD EPYC).", "Together these used 52 vCPU-minutes."]}}